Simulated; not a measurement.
{"formula": "La2MnCdAs2O2", "space_group": "P-4m2", "property": "effective masses", "method": {"name": "r²SCAN without spin–orbit coupling or phonons, as the bare bands' conductivity masses, averaged over each edge's carriers at 300 K", "program": "The DFT code and BoltzTraP2 26.3.1", "known_error": "We have no test on magnets, whose masses depend strongly on the functional."}, "notes": ["A carrier's mass is the harmonic mean over directions.", "The distance to the next band is the least at one k-point, among the states within 0.1 eV of the edge.", "The moments are held in their order, which a real crystal may have lost at 300 K. Another order, even of nearly the same energy, can halve or double a heavy mass.", "The remaining notes are on the crystal's structure and ground state.", "r²SCAN can choose the wrong magnetic order, or give one to a crystal that really has none."], "caution": "The crystal's structure or ground state is in some doubt; see the notes after the results.", "structure": {"cell": {"a": 4.178, "c": 9.215}, "sites": [["La", "2g", 0, 0.5, 0.3723], ["Mn", "1a", 0, 0, 0], ["Cd", "1b", 0.5, 0.5, 0], ["As", "2g", 0, 0.5, 0.8208], ["O", "1c", 0.5, 0.5, 0.5], ["O", "1d", 0, 0, 0.5]], "relaxed_in": "r²SCAN", "starting_structure": "a calculated one from the Open Quantum Materials Database"}, "values": {"electron_mass_mₑ": 0.65, "electron_masses_by_direction_mₑ": {"in the ab plane": 0.44, "along c": 9.3}, "electron_density_of_states_mass_mₑ": 0.96, "effective_density_of_conduction_states_at_300_K_per_cm3": 2.4e+19, "distance_to_the_next_conduction_band_of_its_spin_eV": 0.27, "hole_mass_mₑ": 1.1, "hole_masses_by_direction_mₑ": {"in the ab plane": 0.77, "along c": 4.5}, "hole_density_of_states_mass_mₑ": 5.4, "effective_density_of_valence_states_at_300_K_per_cm3": 3.1e+20, "distance_to_the_next_valence_band_of_its_spin_eV": 0.0}, "ground_state": {"method": "r²SCAN", "program": "dft", "energy_above_hull_meV_per_atom": 21, "magnetic_order": "antiferromagnetic"}, "notes_on_the_results": {"notes": ["The magnetic cell is twice as large as the crystal's primitive cell. That folds the bands, so the next band can be the same one, brought from another wavevector.", "The remaining notes are on the crystal's structure and ground state.", "Without a U, the gap in r²SCAN of a compound with moments on an open d shell can be several times too narrow."]}, "run_times": {"this_property": ["r²SCAN single point with band energies, 6 runs (16 atoms, 147 k-points, spin-polarised): from 34 s (bands at 20 k-points) to 4.7 min (bands at 320 k-points) on 16 vCPUs (Intel Xeon), summing to 15 min.", "BoltzTraP2, band interpolation and Boltzmann transport (16 atoms, 12 bands, 613 irreducible k-points): 14 s on 4 vCPUs (AMD EPYC).", "Together these used 4.0 vCPU-hours."]}}